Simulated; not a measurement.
{"formula": "Rb2Se2O7", "space_group": "C2/c", "property": "orbital make-up of the electronic states", "method": {"name": "r²SCAN, with Löwdin's projections of the states", "program": "our DFT code", "known_error": "In our tests on 61 crystals, our DFT code and VASP agreed within 0.05 eV on a centre and 1 point on a share nine times in ten, but another choice of orbitals often changes a share by 10 to 60% of itself, and typically moves a centre by 0.1 eV, or by 0.3 for an early metal's d and 0.7 for a metal's p."}, "notes": ["Our DFT code projects the states on free atoms' orbitals, made orthogonal by Löwdin's method, and our own script averages over energy, so counts and shares are approximate.", "A shell's centre is the mean energy of the middle 80% of its filled states, over all its element's atoms, and its marks are the means around their 10% and 90% points. Its count includes its share of the bonds, so a formally empty shell has one too.", "What a shell has below the lowest energy that is counted, as in the 2s bands of N, O and F, is left out, so its count can be short.", "Energies are from the valence-band top, and states are counted down to −12 eV, or −17 for Rb 4p. A shell may have gaps between its marks, so its centre is a mean and needn't be a level. Weight in a distant band can pull a mark far out, and the centre too.", "The shares of the highest filled and the lowest empty state are means over any states that are degenerate with them. Those within 0.3 eV can differ, since a flatter band nearby can outweigh that state.", "These states are calculated without spin–orbit coupling, which would split Rb 4p and Se 4p.", "The remaining notes are on the crystal's structure and ground state.", "The gap in r²SCAN is typically 20 to 30% too narrow, by our tests."], "caution": "Some of these results are doubtful; see the notes after them.", "structure": {"cell": {"a": 13.161, "b": 7.807, "c": 7.807, "beta": 94.01}, "sites": [["Rb", "8f", 0.1453, 0.1457, 0.3601], ["Se", "8f", 0.1046, 0.3232, 0.8645], ["O", "4e", 0, 0.5656, 0.25], ["O", "8f", 0.0561, 0.2066, 0.0101], ["O", "8f", 0.1574, 0.2062, 0.7239], ["O", "8f", 0.1729, 0.4837, 0.9343]], "relaxed_in": "r²SCAN", "starting_structure": "a calculated one from the Materials Project"}, "values": {"filled_shells": {"Rb 4p": {"electrons_per_atom": 6.0, "centre_eV": -7.63, "lower_mark_eV": -8.0, "upper_mark_eV": -7.2}, "Se 4p": {"electrons_per_atom": 1.5, "centre_eV": -4.82, "lower_mark_eV": -7.6, "upper_mark_eV": -2.9}, "O 2p": {"electrons_per_atom": 4.9, "centre_eV": -1.82, "lower_mark_eV": -5.7, "upper_mark_eV": -0.2}}, "shares_within_0.3_eV_of_the_valence_band_top_percent": {"O 2p": 99, "the rest": 1}, "shares_within_0.3_eV_of_the_conduction_band_bottom_percent": {"O 2p": 40, "Se 4p": 4, "the rest": 56}, "shares_of_the_highest_filled_state_percent": {"O 2p": 99, "the rest": 1}, "shares_of_the_lowest_empty_state_percent": {"O 2p": 36, "Se 4p": 3, "the rest": 61}}, "ground_state": {"method": "r²SCAN", "program": "our DFT code", "energy_above_hull_meV_per_atom": 0, "magnetic_order": "none"}, "notes_on_the_results": {"notes": ["The highest energy at which Rb 4p holds most of the states is −7.19 eV, and the next band begins 1.05 eV above that.", "The rest of the states lies in shells that aren't named, such as most elements' outer s, or in no orbital, as between the atoms. At the conduction-band bottom it is so large that the named shells are a poor description. Most metals' empty p shells aren't projected on, so their neighbours' counts and shares take in part of that weight.", "The remaining notes are on the crystal's structure and ground state.", "Learned potentials relaxed some other structures of this formula and put them higher, and DFT didn't calculate them, so one may still be lower."]}, "run_times": {"this_property": ["Our DFT code, r²SCAN single point with density of states (22 atoms, 4×4×4 k-mesh, 567-point k-mesh for the density of states): 46 s on 16 vCPUs (AMD EPYC)."]}}